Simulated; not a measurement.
{"material": "amorphous SiO₂/largely crystalline HfO₂ with an oxide layer of 50% Ca and 50% Ce, at 10.9×10¹⁴ cations/cm²", "family": "thinner and thicker dipole layers between amorphous silica and largely crystalline hafnia", "design": {"dopant": "Ca", "codopant": "Ce", "share": 50, "cations": 12}, "added_cations_1e14_per_cm2": {"Ca": 5.44, "Ce": 5.44}, "method": "Learned potentials made this structure. NEP89 quenched the two films, and PET-MAD relaxed them, and then, with every mass set to 25 u, melted the middle of the stack at 5000 K, held it at 3200 K for 4.5 ps, cooled it to 1400 K in 9 ps and then to 100 K, and relaxed it. r²SCAN at 500 eV (PAW, Γ point, dipole correction) then relaxed it for up to 12 steps, towards 0.12 eV/Å. Atoms tagged 0 stayed where the potentials put them, and those tagged 2 moved as one body. The undoped stacks' and crystalline oxides' values were calculated beforehand in the DFT code, with the same PAW files. A threshold shift is the vacuum step of a blank, which is the same stack with a layer of HfO₂, less this stack's. The blank's layer has as many cations as this one. What HSE06 adds to the blank is taken from a blank with eight. No cell was tested for whether bonds still join the silica to the hafnia.", "check_against_measurements": "At this dose the method failed its check. With La, Al and Y, mean shifts from the blank were 0.37 V off, where predicting no shift gives 0.29, though the three came out in the measured order. From the stack with no layer, which wasn't the check's zero, they were 0.20 V off. The measured values were interpolated or scaled from other doses, and the other elements and quantities are unchecked at this one. No measured shift was compared for Ca. No measured shift was compared for Ce.", "limits": "There is no silicon channel, gate metal or fixed charge, and the layer was put at the interface by hand. The potentials have no explicit long-range electrostatics. PET-MAD's energies favour large dipoles more than r²SCAN's do, so it probably exaggerates differences between layers. The slab's free faces can set its gap. The melt's height is fixed by an assumed volume for each oxide, which the added thickness mostly repeats.", "note": "This is one small glass. Its step scatters from glass to glass by 0.6 to 1.2 V, depending on the layer, so only the mean of many is a prediction. A state's shares are as the DFT code divides it among the atoms, and another division would give other shares.", "zero_of_the_shifts": "The blank only adds HfO₂ to HfO₂, which should shift nothing, yet its vacuum step lies 0.41 ± 0.05 V from that of the stack with no layer, for an unknown cause. So the zero of these shifts is unsure by about that much, and those from the blank were mostly more negative than the measured ones.", "threshold_shift_of_all_cells_V": {"mean": -0.842, "standard_error": 0.06, "cells": 122, "mean_from_the_stack_with_no_layer": -0.416}, "r2SCAN": {"vacuum_step_hafnia_less_silica_eV": -0.73, "slab_gap_eV": 1.405, "highest_filled_state_shares": {"Si": 0.01, "O": 0.92, "Hf": 0.03, "Ce": 0.04, "Ca": 0.01}, "lowest_empty_state_shares": {"Si": 0.0, "O": 0.04, "Hf": 0.0, "Ce": 0.96, "Ca": 0.0}, "threshold_shift_V": 0.025, "largest_force_left_eV_per_angstrom": 0.092, "dopants": {"Ca": {"effective_coordination_number": 5.27, "oxygen_bond_angstrom": 2.364, "share_of_its_oxygens_on_Si": 0.57, "share_of_its_oxygens_on_Hf": 0.54}, "Ce": {"effective_coordination_number": 5.03, "oxygen_bond_angstrom": 2.235, "share_of_its_oxygens_on_Si": 0.48, "share_of_its_oxygens_on_Hf": 0.65}}, "Si_O_Si_bridges": 37, "oxygens_on_one_Si": 23, "O_O_bonds": 0}, "structure_from_the_learned_potentials": {"cell_angstrom": [10.5, 10.5, 30.0], "elements": "Si Si O O Si O Si O O O O O Si O O O Si O O O O Si O O Si O O O O O Si O O O O O O Si O O Si O O O Si O O O O O O Si O Si O O O Si O Si Si O Si Si Si Si Si O Si O Si O O O O Hf O Hf O O Hf O O Hf Hf Hf O Hf Hf O Hf O O O O O O O O Hf Hf O O O Hf Hf O Hf O O O O O Hf O O Hf Hf O O O Hf O O O O O Hf O O O Hf Hf O O O O Hf Hf Hf O O O O O Ce O O Ca O Ca O O O Ca Ce O Ce O O Ca O Ca O O Ce Ca O Ce O O Ce O O", "tags": "111011001010100101001111001110011000111011100111001000000111101000000110222122221111121121111222212122212212221121122211112111211122212211212121111111111111111111111111111111", "positions_angstrom": [[8.793, 6.405, 12.831], [9.517, 1.994, 11.54], [9.868, 7.647, 9.753], [8.092, 8.083, 7.63], [0.195, 2.903, 8.967], [6.066, 7.212, 15.491], [3.524, 4.917, 7.655], [3.116, 3.634, 6.711], [1.695, 9.025, 9.726], [4.098, 6.416, 5.164], [0.102, 6.139, 16.636], [0.769, 2.7, 5.734], [0.684, 0.867, 17.0], [2.774, 8.664, 6.134], [2.64, 6.227, 7.296], [7.731, 1.345, 9.438], [5.498, 5.743, 5.796], [2.091, 0.029, 16.762], [1.29, 6.825, 5.208], [4.812, 10.078, 5.728], [3.646, 0.341, 10.614], [3.485, 4.599, 10.846], [10.354, 4.416, 9.601], [3.16, 1.933, 14.559], [6.309, 0.128, 5.922], [5.06, 5.32, 7.302], [2.199, 5.096, 11.663], [3.723, 8.579, 18.688], [3.155, 4.797, 9.223], [6.863, 2.955, 7.365], [2.055, 2.389, 6.691], [5.185, 2.025, 9.171], [1.014, 8.204, 18.095], [10.346, 6.828, 7.549], [1.585, 2.335, 8.249], [8.13, 5.674, 8.643], [0.16, 9.112, 11.884], [6.008, 8.737, 16.054], [7.208, 5.17, 10.845], [6.619, 6.899, 5.74], [8.174, 10.468, 10.211], [9.621, 10.086, 9.526], [4.224, 8.254, 10.075], [3.594, 10.123, 8.163], [2.75, 7.057, 5.903], [8.624, 3.322, 11.184], [4.816, 5.385, 11.227], [5.632, 1.896, 11.784], [6.418, 1.572, 5.162], [9.166, 7.465, 5.308], [3.457, 2.952, 11.01], [3.431, 10.082, 6.556], [10.021, 4.987, 5.797], [7.791, 7.989, 6.022], [2.642, 0.963, 6.192], [6.151, 4.342, 5.188], [6.517, 0.387, 7.507], [0.162, 7.759, 16.772], [9.574, 5.804, 11.489], [0.124, 9.08, 10.313], [4.527, 1.724, 10.65], [9.66, 3.036, 7.718], [8.762, 4.822, 10.38], [9.029, 7.041, 8.469], [10.364, 6.546, 5.938], [6.956, 3.012, 5.732], [6.589, 1.735, 8.392], [8.534, 3.008, 5.335], [9.867, 3.431, 6.143], [6.433, 8.579, 17.657], [3.307, 9.529, 9.671], [7.341, 9.453, 5.469], [5.884, 7.402, 24.831], [8.276, 9.15, 22.824], [3.076, 0.401, 24.779], [3.469, 9.204, 20.652], [5.555, 2.151, 23.02], [9.693, 0.397, 23.31], [5.883, 0.402, 24.832], [3.026, 9.152, 22.822], [7.483, 3.466, 17.732], [9.145, 3.917, 21.244], [0.677, 4.268, 14.278], [2.869, 8.537, 16.819], [9.416, 3.41, 14.437], [7.027, 9.15, 24.409], [7.62, 2.589, 13.85], [2.644, 1.954, 20.628], [4.442, 7.401, 23.305], [4.242, 7.289, 21.055], [9.357, 2.029, 20.513], [6.149, 3.467, 19.244], [10.469, 0.264, 18.343], [5.555, 5.65, 23.019], [3.026, 2.152, 22.822], [0.634, 0.398, 24.835], [3.026, 5.654, 22.823], [9.924, 0.137, 21.215], [8.324, 3.902, 24.784], [4.279, 4.089, 18.845], [1.779, 5.648, 24.41], [5.883, 3.902, 24.833], [0.304, 9.15, 23.022], [4.97, 5.916, 18.221], [7.029, 5.65, 24.41], [1.779, 2.149, 24.41], [9.157, 3.766, 16.345], [7.028, 2.15, 24.41], [0.634, 3.899, 24.838], [3.074, 3.901, 24.778], [10.011, 0.671, 15.865], [0.179, 5.628, 19.875], [8.276, 2.152, 22.825], [4.909, 5.484, 15.846], [7.154, 9.232, 10.299], [3.076, 7.401, 24.781], [9.691, 7.399, 23.31], [4.443, 3.902, 23.305], [0.841, 2.618, 20.215], [7.12, 7.117, 20.367], [4.937, 4.63, 14.063], [8.736, 5.806, 20.5], [0.304, 5.649, 23.023], [7.75, 0.71, 20.231], [4.517, 9.442, 16.026], [8.864, 8.996, 19.135], [0.303, 2.149, 23.025], [0.308, 9.258, 19.854], [7.155, 9.733, 15.493], [4.18, 0.558, 21.24], [0.635, 7.399, 24.834], [1.78, 9.148, 24.409], [9.692, 3.898, 23.311], [9.142, 2.614, 18.65], [8.325, 7.401, 24.784], [8.325, 0.4, 24.782], [5.801, 9.364, 20.219], [7.78, 9.194, 20.764], [4.443, 0.402, 23.307], [5.551, 7.543, 19.198], [5.554, 9.152, 23.019], [9.525, 7.639, 21.196], [8.276, 5.653, 22.825], [6.67, 4.669, 16.382], [8.447, 5.196, 18.602], [8.274, 10.343, 17.329], [9.195, 8.356, 16.532], [3.676, 2.05, 18.87], [5.744, 1.182, 19.607], [8.621, 0.637, 11.656], [1.203, 6.237, 10.011], [1.256, 2.394, 17.073], [1.721, 8.008, 20.689], [1.953, 0.004, 20.166], [1.368, 6.315, 14.465], [6.406, 3.754, 12.735], [7.475, 7.282, 12.406], [0.266, 4.241, 18.05], [6.836, 1.492, 17.439], [3.681, 3.861, 20.9], [8.25, 6.24, 16.007], [3.271, 6.758, 15.953], [9.758, 9.489, 13.947], [1.144, 8.328, 15.577], [4.094, 3.777, 16.805], [2.135, 5.906, 20.688], [1.96, 3.037, 12.99], [8.329, 5.076, 13.727], [3.669, 1.665, 16.349], [9.746, 7.198, 13.842], [10.318, 2.135, 12.927], [6.173, 7.233, 10.698], [2.344, 4.909, 18.776], [0.073, 1.948, 10.27]]}, "structure_after_r2SCAN": {"cell_angstrom": [10.5, 10.5, 30.0], "elements": "Si Si O O Si O Si O O O O O Si O O O Si O O O O Si O O Si O O O O O Si O O O O O O Si O O Si O O O Si O O O O O O Si O Si O O O Si O Si Si O Si Si Si Si Si O Si O Si O O O O Hf O Hf O O Hf O O Hf Hf Hf O Hf Hf O Hf O O O O O O O O Hf Hf O O O Hf Hf O Hf O O O O O Hf O O Hf Hf O O O Hf O O O O O Hf O O O Hf Hf O O O O Hf Hf Hf O O O O O Ce O O Ca O Ca O O O Ca Ce O Ce O O Ca O Ca O O Ce Ca O Ce O O Ce O O", "tags": "111011001010100101001111001110011000111011100111001000000111101000000110222122221111121121111222212122212212221121122211112111211122212211212121111111111111111111111111111111", "positions_angstrom": [[8.751, 6.405, 12.719], [9.511, 2.032, 11.479], [9.86, 7.68, 9.727], [8.092, 8.083, 7.63], [0.204, 2.918, 8.951], [5.993, 7.612, 15.147], [3.524, 4.917, 7.655], [3.116, 3.634, 6.711], [1.689, 9.066, 9.67], [4.098, 6.416, 5.164], [-0.004, 6.562, 16.438], [0.769, 2.7, 5.734], [0.639, 1.382, 16.637], [2.774, 8.664, 6.134], [2.64, 6.227, 7.296], [7.743, 1.368, 9.425], [5.498, 5.743, 5.796], [1.995, 0.503, 16.298], [1.29, 6.825, 5.208], [4.812, 10.078, 5.728], [3.614, 0.402, 10.606], [3.486, 4.645, 10.809], [10.37, 4.427, 9.57], [3.413, 2.302, 14.326], [6.309, 0.128, 5.922], [5.06, 5.32, 7.302], [2.202, 5.159, 11.616], [3.566, 9.043, 18.32], [3.111, 4.773, 9.198], [6.863, 2.955, 7.365], [2.055, 2.389, 6.691], [5.181, 2.035, 9.158], [0.894, 8.696, 17.765], [10.346, 6.828, 7.549], [1.585, 2.335, 8.249], [8.13, 5.674, 8.643], [0.176, 9.132, 11.813], [5.915, 9.135, 15.696], [7.194, 5.2, 10.838], [6.619, 6.899, 5.74], [8.184, 10.488, 10.18], [9.618, 10.112, 9.469], [4.205, 8.317, 10.095], [3.594, 10.123, 8.163], [2.75, 7.057, 5.903], [8.596, 3.327, 11.09], [4.792, 5.496, 11.084], [5.692, 1.89, 11.747], [6.418, 1.572, 5.162], [9.166, 7.465, 5.308], [3.522, 3.016, 11.035], [3.431, 10.082, 6.556], [10.021, 4.987, 5.797], [7.791, 7.989, 6.022], [2.642, 0.963, 6.192], [6.151, 4.342, 5.188], [6.517, 0.387, 7.507], [0.052, 8.187, 16.469], [9.564, 5.834, 11.394], [0.126, 9.11, 10.249], [4.55, 1.751, 10.655], [9.66, 3.036, 7.718], [8.731, 4.832, 10.321], [9.029, 7.041, 8.469], [10.364, 6.546, 5.938], [6.956, 3.012, 5.732], [6.589, 1.735, 8.392], [8.534, 3.008, 5.335], [9.867, 3.431, 6.143], [6.324, 9.031, 17.301], [3.289, 9.583, 9.673], [7.341, 9.453, 5.469], [5.715, 7.951, 24.5], [8.107, 9.7, 22.493], [2.907, 0.95, 24.448], [3.316, 9.742, 20.29], [5.386, 2.701, 22.689], [9.524, 0.947, 22.978], [5.714, 0.951, 24.5], [2.858, 9.702, 22.491], [7.329, 3.91, 17.508], [9.031, 4.472, 20.918], [0.623, 4.395, 14.213], [2.747, 8.976, 16.44], [9.45, 3.382, 14.452], [6.859, 9.7, 24.078], [7.606, 2.654, 13.887], [2.473, 2.478, 20.312], [4.273, 7.951, 22.974], [4.078, 7.813, 20.702], [9.134, 2.54, 20.305], [5.999, 3.965, 19.011], [10.364, 0.677, 17.872], [5.386, 6.2, 22.688], [2.857, 2.702, 22.491], [0.465, 0.947, 24.504], [2.857, 6.204, 22.491], [9.875, 0.702, 20.864], [8.155, 4.452, 24.452], [4.142, 4.58, 18.544], [1.61, 6.198, 24.078], [5.714, 4.452, 24.502], [0.135, 9.699, 22.69], [4.839, 6.388, 17.907], [6.86, 6.2, 24.079], [1.61, 2.698, 24.078], [9.058, 4.175, 16.226], [6.859, 2.7, 24.079], [0.465, 4.449, 24.506], [2.906, 4.45, 24.446], [9.928, 1.428, 15.496], [0.047, 6.186, 19.581], [8.107, 2.702, 22.494], [4.827, 5.898, 15.545], [7.158, 9.267, 10.255], [2.907, 7.951, 24.45], [9.523, 7.948, 22.979], [4.274, 4.452, 22.974], [0.673, 3.16, 19.87], [6.96, 7.623, 20.012], [4.905, 4.948, 13.832], [8.599, 6.344, 20.196], [0.135, 6.198, 22.692], [7.521, 1.224, 20.241], [4.42, 9.827, 15.656], [8.653, 9.648, 18.807], [0.134, 2.699, 22.693], [0.16, 9.819, 19.493], [7.057, 10.142, 15.128], [4.003, 1.088, 20.919], [0.467, 7.948, 24.503], [1.612, 9.697, 24.077], [9.523, 4.448, 22.979], [8.903, 2.935, 18.423], [8.156, 7.951, 24.453], [8.156, 0.949, 24.451], [5.611, 9.875, 19.837], [7.58, 9.687, 20.465], [4.274, 0.952, 22.975], [5.398, 8.042, 18.839], [5.385, 9.701, 22.688], [9.341, 8.214, 20.841], [8.107, 6.202, 22.493], [6.572, 5.092, 16.123], [8.304, 5.618, 18.354], [8.132, 10.827, 16.936], [9.105, 8.818, 16.167], [3.562, 2.542, 18.582], [5.616, 1.701, 19.391], [8.648, 0.646, 11.633], [1.188, 6.251, 9.956], [1.221, 2.877, 16.858], [1.556, 8.577, 20.369], [1.834, 0.539, 19.73], [1.266, 6.5, 14.325], [6.4, 3.8, 12.723], [7.452, 7.33, 12.321], [0.132, 4.642, 17.869], [6.588, 1.926, 17.172], [3.514, 4.377, 20.578], [8.222, 6.536, 15.711], [3.178, 7.169, 15.648], [9.608, 9.593, 13.702], [1.019, 8.687, 15.23], [4.014, 4.205, 16.523], [2.021, 6.482, 20.335], [1.908, 3.183, 12.908], [8.298, 5.088, 13.587], [3.764, 2.05, 16.162], [9.642, 7.271, 13.728], [10.33, 2.221, 12.833], [6.136, 7.265, 10.67], [2.216, 5.411, 18.476], [0.074, 1.945, 10.229]]}, "run_times": ["melt and quench of 2 cells with the learned potential PET-MAD, 64 runs (174 atoms): 2,897 to 6,172 s each on 4 vCPUs (AMD EPYC, Intel Xeon).", "r²SCAN relaxation, 128 runs (174 atoms): 492 to 6,508 s each on 16 vCPUs (AMD EPYC, Intel Xeon).", "HSE06 single point, 3 runs (174 atoms): 1,021 to 1,399 s each on 16 vCPUs (Intel Xeon)."]}